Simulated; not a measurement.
{"formula": "La3NiGaS7", "space_group": "P6_3", "property": "electric field gradients and quadrupole couplings", "method": {"name": "r²SCAN", "program": "our DFT code", "known_error": "In our tests on 74 crystals, none a known magnet or with a U, 83 quadrupole couplings lay typically 10% from the measured ones, but small ones can be far off, and in four salts with nearly degenerate d orbitals Fe's Mössbauer splittings were mostly 1.6 to 3 times too large."}, "notes": ["The gradients are for atoms at rest. Vzz is the tensor's principal value of largest size. A coupling is the size of eQVzz/h, for the isotope's tabulated quadrupole moment Q (Stone, IAEA, INDC(NDS)-0833, 2021). A site's number counts its element's sites in the structure's order.", "The gradient at Ni is less sure than the known error says. In our repeats of gradients over 0.3 × 10²¹ V/m² that passed our other checks, our DFT code's and VASP's sizes differed by over a quarter at 17 of 48 sites of Ni and 12 of 44 of Ir, against 4% of all others.", "The gradients are those of the magnetic state, whose order, uneven filling of the orbitals or slight distortion can give a site a gradient or an asymmetry that the structure's symmetry forbids. Where it makes a site's atoms differ, the largest is given. An NQR line leaves out the hyperfine field of that order, which would split it.", "The remaining notes are on the crystal's structure and ground state.", "r²SCAN can choose the wrong magnetic order, or give one to a crystal that really has none."], "caution": "Some of these results are doubtful; see the notes after them.", "structure": {"cell": {"a": 10.135, "c": 6.134}, "sites": [["La", "6c", 0.146, 0.3736, 0], ["Ni", "2a", 0, 0, 0.3056], ["Ga", "2b", "1/3", "2/3", 0.4215], ["S", "2b", "1/3", "2/3", 0.7862], ["S", "6c", 0.0889, 0.2229, 0.5646], ["S", "6c", 0.0966, 0.5763, 0.2766]], "relaxed_in": "r²SCAN", "starting_structure": "a guess, made by putting other elements into a known structure and scaling its cell"}, "values": {"sites": {"La": {"Vzz_1e21_V_per_m2": -10.5, "asymmetry": 0.97, "isotope": "139La", "quadrupole_coupling_size_MHz": 52.1, "highest_NQR_line_MHz": 10.0}, "Ni": {"Vzz_1e21_V_per_m2": 1.18, "asymmetry": 0.0, "isotope": "61Ni", "quadrupole_coupling_size_MHz": 4.64, "highest_NQR_line_MHz": 2.32}, "Ga": {"Vzz_1e21_V_per_m2": -0.7, "asymmetry": 0.0, "Vzz_axis": "along c (towards a neighbouring S)", "isotope": "69Ga", "quadrupole_coupling_size_MHz": 2.9, "highest_NQR_line_MHz": 1.45}, "S1": {"Vzz_1e21_V_per_m2": 7.88, "asymmetry": 0.0, "isotope": "33S", "quadrupole_coupling_size_MHz": 13.2, "highest_NQR_line_MHz": 6.61}, "S2": {"Vzz_1e21_V_per_m2": -4.9, "asymmetry": 0.28, "isotope": "33S", "quadrupole_coupling_size_MHz": 8.22, "highest_NQR_line_MHz": 4.16}, "S3": {"Vzz_1e21_V_per_m2": 7.42, "asymmetry": 0.1, "isotope": "33S", "quadrupole_coupling_size_MHz": 12.5, "highest_NQR_line_MHz": 6.24}}}, "ground_state": {"method": "r²SCAN", "program": "our DFT code", "energy_above_hull_meV_per_atom": 0, "magnetic_order": "antiferromagnetic"}, "notes_on_the_results": {"notes": ["By Löwdin's projections, Ga's p orbital along the axis of Vzz holds 0.60 electrons, and the two across it 0.58 each on average. These counts move charge from anions to cations, so they compare only between sites with like neighbours, and to about 0.03 electron. In our tests an imbalance of under 0.2 electron followed the gradient poorly.", "Where the asymmetry is near 1, Vzz's sign and axis say little.", "The remaining notes are on the crystal's structure and ground state.", "Without a U, the gap in r²SCAN of a compound with moments on an open d shell can be several times too narrow."]}, "run_times": {"this_property": ["Our DFT code, r²SCAN single point with electric field gradients (24 atoms, 96 k-points, spin-polarised): 91 s on 16 vCPUs (AMD EPYC).", "Our DFT code, r²SCAN single point (24 atoms, 96 k-points, spin-polarised): 81 s on 16 vCPUs (AMD EPYC).", "Together these used 46 vCPU-minutes."]}}